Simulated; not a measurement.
{"formula": "CsCeCdSe3", "space_group": "Cmcm", "property": "relaxed structure and ground state", "method": {"name": "BLYP", "program": "dft", "in_general": "The crystal is relaxed with density functional theory in a plane-wave PAW code, using BLYP, a GGA functional, with spin. DFT starts from a learned potential's guess (PET-MAD or PET-OMat) where that lies near the starting structure, and from the starting structure too where the guess goes far. A few collinear magnetic orders are tried wherever a moment survives, and the relaxation keeps the starting symmetry unless such an order lowers it. All this is at 0 K, for perfectly ordered crystals, without zero-point energy, spin–orbit coupling, a Hubbard U or long-range dispersion forces."}, "notes": ["Ce's 4f electrons are in the valence. Functionals often place such levels poorly, and we haven't tested BLYP on them."], "structure": {"cell": {"a": 4.552, "b": 16.775, "c": 11.853}, "sites": [["Cs", "4c", 0, 0.257, 0.25], ["Ce", "4a", 0, 0, 0], ["Cd", "4c", 0, 0.5369, 0.25], ["Se", "4c", 0, 0.9408, 0.25], ["Se", "8f", 0, 0.3841, 0.5553]], "relaxed_in": "BLYP", "starting_structure": "a measured one from the Crystallography Open Database", "before_relaxation": {"space_group": "Cmcm", "cell": {"a": 4.388, "b": 15.758, "c": 11.424}, "sites": [["Cs", "4c", 0, 0.2578, 0.25], ["Ce", "4a", 0, 0, 0], ["Cd", "4c", 0, 0.5401, 0.25], ["Se", "4c", 0, 0.9396, 0.25], ["Se", "8f", 0, 0.3764, 0.5535]]}}, "values": {"volume_Å3_per_atom": 37.71, "density_g_per_cm3": 4.57, "formation_energy_eV_per_atom": -1.445, "band_gap_eV": 0.47, "least_direct_gap_eV": 0.47, "magnetic_order": "antiferromagnetic", "net_spin_moment_μB_per_formula_unit": 0.0, "largest_atomic_spin_moment_μB": 1.02}, "measured": ["Measured at 153 K: a = 4.388 Å, b = 15.758 Å and c = 11.424 Å (Mitchell et al., Inorganic Chemistry, 2003; COD 4313789). The relaxed volume is 14.6% larger. In the measured cell, the relaxed fractional coordinates put every atom within 0.13 Å of its measured place."], "notes_on_the_results": {"notes": ["Relaxed CsCeCdSe₃: space group Cmcm, 12 atoms in the primitive cell, 37.71 Å³ per atom, 4.57 g/cm³", "Neighbours: Cs has 8 Se (2 at 3.83, 4 at 4.01 and 2 at 4.20 Å). Ce has 6 Se (4 at 3.06 and 2 at 3.13 Å) [CeSe₆ octahedron, angles 84 to 96°]. Cd has 4 Se (2 at 2.66 and 2 at 2.79 Å) [CdSe₄ tetrahedron, angles 107 to 120°]. Se1 has 2 Cd at 2.79 Å (109° apart), 2 Ce at 3.13 Å and 2 Cs at 3.83 Å. Se2 has 1 Cd at 2.66 Å, 2 Ce at 3.06 Å and 3 Cs (2 at 4.01 and 1 at 4.20 Å). The shortest Ce–Cd distance is 3.79 Å.", "Formation energy: −1.445 eV per atom, from bcc Cs (space group Im-3m), fcc Ce (space group Fm-3m), hcp Cd (space group P6_3/mmc) and trigonal Se (space group P3_121).", "Magnetism: undecided, since the lowest states are too close to rank with confidence. One has a net moment of 1.0 μB per formula unit, and the results here are for another, which is antiferromagnetic, with no net moment. Spins are opposed in all of the Ce–Ce pairs at 4.55 Å and in all at 5.93 Å. The spins form alternating (112) layers, 3.5 Å apart. The pairs that Se bridges at over 140° are Ce–Se–Ce at 5.93 Å (143°), all opposed. The moments within atomic spheres, whose radii are about 0.4 of each atom's shortest bond and so grow with it, are Ce ±1.02 μB.", "This is the lowest state found from ten collinear starts. On the structure relaxed from parallel spins, rougher runs with fewer k-points give the states these energies in meV per Ce, by the share of Ce–Ce pairs that are opposed: this order (all at 4.55 Å, all at 5.93 Å and half at 8.69 Å), −0.5; all at 4.55 Å, half at 5.93 Å and half at 8.69 Å, −0.4; all at 4.55 Å, none at 5.93 Å and half at 8.69 Å, −0.3; none at 4.55 Å, all at 5.93 Å and all at 8.69 Å, −0.1; parallel, 0. With the full k-points, and relaxed only where that promised a gain, this state lies 0.5 meV per Ce below parallel spins. This order promised next to none, so its structure is the one to which the parallel start relaxed. The gap depends on the order: in BLYP and on the same k-points, the other state, with a net moment of 1.0 μB per formula unit, has a gap that is 0.10 eV narrower. The list leaves out further states, from −0.1 up.", "Band gap (BLYP): 0.47 eV, direct. That is in the zone of the magnetic cell, which is twice as large as the crystal's primitive cell and folds its bands."]}, "run_times": {"this_calculation": ["BLYP single point, 10 runs: from 19 s (12 atoms, 48 k-points, light settings) to 2.2 min (24 atoms, 24 k-points, spin-polarised, light settings) on 4 vCPUs, summing to 12 min.", "BLYP single point, 3 runs (24 atoms, 24 k-points, spin-polarised, light settings): 11 to 18 s each on 16 vCPUs (AMD EPYC), summing to 41 s.", "BLYP relaxation, 4 runs (spin-polarised): from 27 s (12 atoms, 96 k-points, 2 steps) to 2.0 min (12 atoms, 81 k-points, 7 steps) on 16 vCPUs (AMD EPYC), summing to 4.5 min.", "BLYP single point with band energies, 2 runs (24 atoms, 48 k-points, spin-polarised): 92 s (bands at 56 k-points) and 3.1 min (bands at 80 k-points) on 16 vCPUs (AMD EPYC).", "Together these used 3.4 vCPU-hours."]}}